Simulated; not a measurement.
{"material": "amorphous SiO₂/largely crystalline HfO₂ with an oxide layer of 75% B and 25% Ga", "family": "dipole layers between amorphous silica and largely crystalline hafnia", "design": {"dopant": "B", "codopant": "Ga", "share": 25}, "added_cations_1e14_per_cm2": {"B": 5.44, "Ga": 1.81}, "method": "Learned potentials made this structure. NEP89 quenched the two films, and PET-MAD relaxed them, and then, with every mass set to 25 u, melted the middle of the stack at 5000 K, held it at 3200 K for 4.5 ps, cooled it to 1400 K in 9 ps and then to 100 K, and relaxed it. r²SCAN at 500 eV (PAW, Γ point, dipole correction) then relaxed it for up to 12 steps, towards 0.12 eV/Å. Atoms tagged 0 stayed where the potentials put them, and those tagged 2 moved as one body. The undoped stacks' and crystalline oxides' values were calculated beforehand in the DFT code, with the same PAW files. A threshold shift is the vacuum step of a blank, which is the same stack with a layer of HfO₂, less this stack's.", "check_against_measurements": "This method missed its check: for six elements, differences between mean shifts were 0.32 V off, where 0.25 was allowed and predicting no change gives 0.44. That supports a large change's direction, and not its size. The other quantities are unchecked. No measured shift was compared for B. No measured shift was compared for Ga.", "limits": "There is no silicon channel, gate metal or fixed charge, and the layer was put at the interface by hand. The potentials have no explicit long-range electrostatics. PET-MAD's energies favour large dipoles more than r²SCAN's do, so it probably exaggerates differences between layers. The slab's free faces can set its gap. The melt's height is fixed by an assumed volume for each oxide, which the added thickness mostly repeats.", "note": "This is one small glass. Its step scatters from glass to glass by 0.6 to 1.2 V, depending on the layer, so only the mean of many is a prediction. A state's shares are as the DFT code divides it among the atoms, and another division would give other shares.", "zero_of_the_shifts": "The blank only adds HfO₂ to HfO₂, which should shift nothing, yet its vacuum step lies 0.26 ± 0.05 V from that of the stack with no layer, for an unknown cause. So the zero of these shifts is unsure by about that much, and those from the blank were mostly more negative than the measured ones.", "threshold_shift_of_all_cells_V": {"mean": 0.026, "standard_error": 0.08, "cells": 128, "mean_from_the_stack_with_no_layer": 0.29}, "r2SCAN": {"vacuum_step_hafnia_less_silica_eV": -2.313, "slab_gap_eV": 2.521, "highest_filled_state_shares": {"O": 0.94, "Si": 0.06, "Hf": 0.0, "Ga": 0.0, "B": 0.0}, "lowest_empty_state_shares": {"O": 0.4, "Si": 0.0, "Hf": 0.6, "Ga": 0.0, "B": 0.0}, "threshold_shift_V": 1.258, "largest_force_left_eV_per_angstrom": 0.118, "dopants": {"B": {"effective_coordination_number": 2.93, "oxygen_bond_angstrom": 1.368, "share_of_its_oxygens_on_Si": 0.27, "share_of_its_oxygens_on_Hf": 0.53}, "Ga": {"effective_coordination_number": 4.05, "oxygen_bond_angstrom": 1.869, "share_of_its_oxygens_on_Si": 0.29, "share_of_its_oxygens_on_Hf": 0.43}}, "Si_O_Si_bridges": 44, "oxygens_on_one_Si": 7, "O_O_bonds": 0}, "structure_from_the_learned_potentials": {"cell_angstrom": [10.5, 10.5, 29.0], "elements": "O Si O O O Si Si Si Si O O Si O O Si O O Si O O O Si O O O O O Si Si Si O O O O O Si O Si O Si O O O Si Si O O O Si Si O O Si O Si O O O O O O Si O O Si O O O O O O Si Hf O O Hf O Hf O Hf O O Hf O Hf O O O O O Hf Hf Hf O O Hf O O O Hf O Hf O Hf O O O O Hf Hf Hf Hf O Hf O O O Hf O O O O O Hf O Hf O O O O Hf O O O O Hf O O O O O Hf O O O O Ga O O O O B O Ga B B O O B B O O O B", "tags": "00010110100001111010110111100011010001011100000110011110100001100101011122221121112222111111222122112222111122111222211221212211111221112122221111111111111111111111", "positions_angstrom": [[9.705, 2.914, 5.461], [5.353, 4.503, 6.872], [2.316, 9.972, 5.985], [6.384, 3.55, 10.666], [0.91, 6.389, 7.801], [10.346, 6.472, 11.312], [5.173, 0.303, 12.967], [0.956, 6.766, 6.202], [2.535, 7.166, 11.812], [6.154, 0.969, 8.067], [7.594, 1.298, 5.899], [10.492, 2.656, 8.611], [0.578, 3.699, 7.516], [7.631, 8.381, 10.947], [5.163, 2.613, 11.126], [3.759, 7.928, 11.139], [2.37, 9.96, 10.188], [9.18, 1.547, 6.237], [5.104, 9.885, 10.143], [6.654, 5.392, 6.492], [1.628, 3.319, 12.281], [3.725, 9.543, 10.948], [1.204, 1.643, 8.989], [0.456, 0.161, 13.266], [8.041, 8.257, 13.779], [5.779, 1.572, 12.183], [10.299, 5.01, 11.959], [7.882, 5.614, 7.498], [3.874, 9.891, 6.522], [2.011, 6.292, 8.987], [1.303, 7.115, 10.604], [6.486, 6.203, 10.202], [5.508, 2.968, 6.355], [2.787, 5.75, 12.442], [10.183, 0.298, 5.888], [0.75, 9.684, 6.451], [4.953, 0.424, 5.819], [7.765, 7.17, 9.859], [9.308, 1.839, 7.836], [2.955, 4.161, 12.683], [10.429, 0.087, 10.612], [4.111, 3.594, 11.765], [0.666, 5.363, 5.379], [6.073, 1.426, 6.501], [3.725, 6.947, 6.684], [9.153, 5.271, 6.653], [5.13, 4.514, 8.493], [2.171, 4.968, 9.773], [0.17, 3.475, 11.553], [10.303, 4.247, 6.194], [4.221, 5.457, 6.227], [10.19, 3.402, 9.996], [1.075, 0.085, 9.445], [8.495, 10.451, 12.323], [6.336, 4.706, 9.573], [3.804, 10.355, 8.086], [9.81, 2.244, 12.183], [2.442, 7.147, 5.748], [4.506, 8.368, 6.447], [0.769, 9.697, 8.084], [0.193, 8.203, 5.985], [7.634, 9.086, 12.461], [6.113, 9.524, 12.811], [7.91, 7.113, 8.148], [4.909, 0.551, 9.036], [1.964, 8.103, 13.002], [7.689, 4.542, 8.719], [4.47, 1.86, 9.863], [3.37, 6.848, 8.281], [3.743, 10.369, 12.34], [9.251, 6.598, 10.187], [9.948, 0.617, 12.097], [0.874, 6.528, 23.183], [0.866, 2.526, 21.614], [0.874, 5.051, 21.799], [4.372, 1.274, 23.195], [3.955, 0.679, 19.145], [2.71, 10.072, 17.993], [2.623, 5.377, 23.615], [0.646, 2.485, 19.486], [5.178, 5.259, 15.561], [0.338, 8.372, 14.687], [6.121, 3.937, 22.089], [6.124, 0.126, 23.621], [0.87, 1.271, 23.194], [7.87, 10.304, 21.8], [6.535, 3.057, 16.453], [0.959, 6.217, 17.684], [2.626, 8.809, 19.896], [0.968, 8.848, 17.897], [6.06, 4.844, 17.269], [4.491, 2.573, 19.496], [7.872, 6.527, 23.185], [4.368, 7.775, 21.607], [0.872, 10.306, 21.793], [9.64, 5.386, 17.371], [2.62, 2.568, 23.569], [7.867, 2.527, 21.609], [1.113, 0.68, 18.771], [9.801, 10.127, 18.198], [6.124, 7.817, 23.562], [7.871, 1.276, 23.193], [4.373, 10.302, 21.806], [2.622, 3.935, 22.093], [6.366, 1.473, 19.031], [2.899, 5.367, 16.078], [2.561, 3.372, 19.815], [10.231, 7.48, 12.568], [6.122, 9.189, 22.09], [9.621, 9.192, 22.079], [5.886, 10.21, 18.275], [2.359, 4.656, 17.809], [6.028, 8.95, 19.982], [4.372, 6.522, 23.19], [2.616, 7.82, 23.56], [9.614, 2.571, 23.571], [7.868, 7.777, 21.6], [0.966, 7.444, 19.32], [6.164, 6.563, 18.748], [9.623, 5.382, 23.613], [4.371, 5.051, 21.8], [8.588, 2.008, 15.723], [9.622, 7.822, 23.55], [4.365, 7.479, 19.511], [4.368, 2.523, 21.61], [2.62, 9.188, 22.085], [2.816, 6.225, 19.299], [9.599, 3.678, 20.115], [9.464, 6.565, 19.228], [8.69, 6.885, 16.476], [7.833, 7.714, 19.422], [9.623, 0.127, 23.611], [6.122, 5.376, 23.613], [9.653, 9.008, 19.908], [4.914, 0.751, 14.49], [7.868, 2.878, 19.458], [2.617, 0.125, 23.614], [7.952, 4.414, 18.109], [7.871, 5.054, 21.797], [0.874, 7.776, 21.596], [6.119, 2.568, 23.564], [9.62, 3.939, 22.094], [6.098, 3.769, 20.044], [0.503, 3.816, 18.057], [6.66, 0.721, 16.17], [2.431, 2.623, 16.92], [0.427, 10.351, 15.031], [4.327, 8.69, 17.963], [9.51, 9.874, 16.168], [9.222, 1.47, 18.82], [3.511, 4.079, 14.203], [5.307, 0.607, 15.757], [1.876, 0.402, 16.136], [9.012, 8.21, 15.296], [9.709, 2.822, 15.705], [3.872, 4.915, 15.248], [4.434, 4.087, 18.086], [0.388, 2.038, 15.621], [1.636, 1.814, 16.25], [0.673, 8.006, 13.42], [4.501, 0.256, 16.766], [7.762, 9.299, 18.137], [9.691, 4.148, 15.766], [7.282, 2.017, 16.095]]}, "structure_after_r2SCAN": {"cell_angstrom": [10.5, 10.5, 29.0], "elements": "O Si O O O Si Si Si Si O O Si O O Si O O Si O O O Si O O O O O Si Si Si O O O O O Si O Si O Si O O O Si Si O O O Si Si O O Si O Si O O O O O O Si O O Si O O O O O O Si Hf O O Hf O Hf O Hf O O Hf O Hf O O O O O Hf Hf Hf O O Hf O O O Hf O Hf O Hf O O O O Hf Hf Hf Hf O Hf O O O Hf O O O O O Hf O Hf O O O O Hf O O O O Hf O O O O O Hf O O O O Ga O O O O B O Ga B B O O B B O O O B", "tags": "00010110100001111010110111100011010001011100000110011110100001100101011122221121112222111111222122112222111122111222211221212211111221112122221111111111111111111111", "positions_angstrom": [[9.705, 2.914, 5.461], [5.353, 4.503, 6.872], [2.316, 9.972, 5.985], [6.385, 3.503, 10.65], [0.91, 6.389, 7.801], [10.279, 6.396, 11.304], [4.981, 0.332, 12.944], [0.956, 6.766, 6.202], [2.414, 7.161, 11.863], [6.154, 0.969, 8.067], [7.594, 1.298, 5.899], [10.492, 2.656, 8.611], [0.578, 3.699, 7.516], [7.482, 8.421, 10.829], [5.106, 2.646, 11.114], [3.656, 7.921, 11.214], [2.29, 9.893, 10.144], [9.18, 1.547, 6.237], [5.042, 9.868, 10.145], [6.654, 5.392, 6.492], [1.574, 3.207, 12.082], [3.641, 9.521, 10.913], [1.204, 1.643, 8.989], [0.198, -0.017, 13.219], [7.847, 8.147, 13.574], [5.621, 1.627, 12.245], [10.228, 4.931, 11.952], [7.882, 5.614, 7.498], [3.874, 9.891, 6.522], [2.011, 6.292, 8.987], [1.218, 7.098, 10.63], [6.446, 6.174, 10.199], [5.508, 2.968, 6.355], [2.627, 5.719, 12.462], [10.183, 0.298, 5.888], [0.75, 9.684, 6.451], [4.953, 0.424, 5.819], [7.701, 7.159, 9.83], [9.308, 1.839, 7.836], [2.827, 4.116, 12.55], [10.34, 0.084, 10.558], [4.085, 3.717, 11.672], [0.666, 5.363, 5.379], [6.073, 1.426, 6.501], [3.725, 6.947, 6.684], [9.153, 5.271, 6.653], [5.13, 4.514, 8.493], [2.148, 4.972, 9.771], [0.064, 3.401, 11.52], [10.303, 4.247, 6.194], [4.221, 5.457, 6.227], [10.087, 3.365, 9.975], [1.024, 0.085, 9.43], [8.297, 10.456, 12.204], [6.333, 4.677, 9.572], [3.804, 10.355, 8.086], [9.712, 2.183, 12.178], [2.442, 7.147, 5.748], [4.506, 8.368, 6.447], [0.769, 9.697, 8.084], [0.193, 8.203, 5.985], [7.435, 9.091, 12.343], [5.949, 9.568, 12.801], [7.91, 7.113, 8.148], [4.909, 0.551, 9.036], [1.818, 8.04, 13.093], [7.689, 4.542, 8.719], [4.446, 1.853, 9.861], [3.37, 6.848, 8.281], [3.586, 10.406, 12.26], [9.16, 6.57, 10.218], [9.784, 0.557, 12.025], [0.24, 6.142, 23.074], [0.232, 2.14, 21.506], [0.24, 4.666, 21.69], [3.738, 0.888, 23.086], [3.346, 0.342, 19.001], [2.113, 9.728, 17.89], [1.99, 4.992, 23.506], [0.039, 2.163, 19.356], [4.69, 5.127, 15.602], [0.066, 8.223, 14.706], [5.487, 3.552, 21.98], [5.49, -0.26, 23.512], [0.236, 0.885, 23.086], [7.236, 9.919, 21.692], [6.025, 2.761, 16.414], [0.382, 5.915, 17.565], [2.012, 8.464, 19.805], [0.358, 8.521, 17.805], [5.485, 4.522, 17.267], [3.867, 2.228, 19.385], [7.238, 6.141, 23.076], [3.734, 7.389, 21.498], [0.238, 9.92, 21.684], [9.062, 5.093, 17.223], [1.987, 2.182, 23.46], [7.233, 2.142, 21.5], [0.499, 0.341, 18.685], [9.198, 9.802, 18.092], [5.49, 7.432, 23.454], [7.237, 0.89, 23.084], [3.739, 9.917, 21.697], [1.988, 3.55, 21.984], [5.74, 1.124, 18.969], [2.367, 5.044, 15.987], [1.94, 3.033, 19.732], [10.119, 7.358, 12.58], [5.488, 8.803, 21.982], [8.987, 8.806, 21.97], [5.301, 9.875, 18.161], [1.775, 4.36, 17.711], [5.411, 8.598, 19.876], [3.738, 6.136, 23.081], [1.982, 7.434, 23.451], [8.98, 2.186, 23.462], [7.234, 7.391, 21.491], [0.354, 7.11, 19.21], [5.563, 6.232, 18.668], [8.989, 4.997, 23.504], [3.737, 4.665, 21.691], [8.066, 1.741, 15.568], [8.988, 7.437, 23.441], [3.755, 7.147, 19.408], [3.734, 2.138, 21.501], [1.986, 8.803, 21.976], [2.21, 5.892, 19.218], [8.981, 3.307, 20.014], [8.862, 6.246, 19.096], [8.266, 6.636, 16.282], [7.233, 7.383, 19.328], [8.989, -0.258, 23.502], [5.488, 4.99, 23.504], [9.023, 8.667, 19.813], [4.585, 0.735, 14.45], [7.262, 2.539, 19.332], [1.983, -0.26, 23.505], [7.4, 4.132, 18.039], [7.237, 4.669, 21.689], [0.24, 7.391, 21.488], [5.485, 2.183, 23.455], [8.986, 3.554, 21.985], [5.485, 3.426, 19.921], [-0.1, 3.524, 17.957], [6.189, 0.437, 16.195], [1.88, 2.332, 16.923], [-0.063, 10.171, 14.96], [3.71, 8.355, 17.866], [8.999, 9.642, 16.061], [8.611, 1.159, 18.644], [3.224, 3.905, 14.105], [4.861, 0.366, 15.699], [1.362, 0.15, 16.099], [8.683, 7.962, 15.146], [9.187, 2.557, 15.571], [3.425, 4.71, 15.199], [3.827, 3.758, 18.004], [-0.123, 1.775, 15.538], [1.106, 1.543, 16.207], [0.512, 7.895, 13.455], [4.0, -0.136, 16.596], [7.167, 8.946, 18.033], [9.165, 3.88, 15.615], [6.789, 1.735, 16.034]]}, "run_times": ["melt and quench of 2 cells with the learned potential PET-MAD, 64 runs (164 atoms): 2,203 to 5,410 s each on 4 vCPUs (AMD EPYC, Intel Xeon).", "r²SCAN relaxation, 128 runs (164 atoms): 99 to 746 s each on 16 vCPUs (AMD EPYC, Intel Xeon).", "HSE06 single point, 4 runs (164 atoms): 382 to 985 s each on 16 vCPUs (AMD EPYC, Intel Xeon)."]}